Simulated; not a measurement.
{"formula": "Ti2Fe2IrPtAl2", "space_group": "P-4m2", "property": "Bader charges", "method": {"name": "r²SCAN, with Bader's analysis of the density", "program": "our DFT code", "known_error": "In our tests on over 100 crystals, our DFT code's and VASP's mean charges of an element differed by 0.01 e in the median, and by about 0.3 e at most, in perchlorates, where our DFT code's match a calculation with all the electrons."}, "notes": ["Sites are numbered by element in the order of the structure's list, and are given only where an element's atoms differ by 0.05 e or more.", "A Bader charge is not an oxidation state: in a salt it's usually smaller, and in an alloy it also counts how the atoms share the space.", "Our own script averages the atoms' charges, and gives any maximum of the density on a bond between two like atoms of a non-metal or metalloid to those atoms.", "Electrons between the atoms, as in an electride, count as an atom's unless the density has a maximum there.", "The values leave out spin–orbit coupling.", "The remaining notes are on the crystal's structure and ground state.", "r²SCAN puts the magnetic metals Cr, Fe and Co too low in energy beside many of their compounds, so one that has been made can seem unstable, most of all where that element is among its competing phases.", "r²SCAN can give a metal moments that are too large, or that the real one lacks, and can choose the wrong order."], "caution": "The crystal's structure or ground state is in some doubt; see the notes after the results.", "structure": {"cell": {"a": 4.228, "c": 6.066}, "sites": [["Ti", "2g", 0, 0.5, 0.2462], ["Fe", "1a", 0, 0, 0], ["Fe", "1c", 0.5, 0.5, 0.5], ["Ir", "1b", 0.5, 0.5, 0], ["Pt", "1d", 0, 0, 0.5], ["Al", "2g", 0, 0.5, 0.7513]], "relaxed_in": "r²SCAN", "starting_structure": "a calculated one from the Open Quantum Materials Database"}, "values": {"mean_charges_e": {"Ti": 1.48, "Fe": -0.61, "Ir": -2.92, "Pt": -2.67, "Al": 1.92}, "charges_of_unlike_sites_e": {"Fe1": -0.64, "Fe2": -0.58}, "mean_basin_volumes_Å3": {"Ti": 8.9, "Fe": 14.4, "Ir": 25.5, "Pt": 24.9, "Al": 5.7}}, "ground_state": {"method": "r²SCAN", "program": "our DFT code", "energy_above_hull_meV_per_atom": 1, "magnetic_order": "antiferromagnetic"}, "notes_on_the_results": {"notes": ["The remaining notes are on the crystal's structure and ground state.", "In its magnetic order, a distortion shifts atoms by up to 0.01 Å, which is averaged out in the structure that is given."]}, "run_times": {"this_property": ["Our DFT code, r²SCAN single point with Bader charges (32 atoms, 200 k-points, spin-polarised): 2.7 min on 16 vCPUs (AMD EPYC)."]}}